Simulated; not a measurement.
{"formula": "Ag3(NO3)2(N3)", "space_group": "Cmc2_1", "property": "band gap", "method": {"name": "HSE06, without phonons or spin–orbit coupling, but for the values that name the coupling", "program": "dft", "known_error": "In our tests on 80 compounds of Cu or Ag, HSE06 missed the measured gap by 0.35 eV on average, and was usually too narrow."}, "notes": ["Coordinates of k are in the reciprocal axes of the conventional cell.", "The remaining notes are on the crystal's structure and ground state.", "r²SCAN makes azides too stable beside N₂. So an azide can seem stable though the real one would release energy by giving off N₂."], "structure": {"cell": {"a": 13.205, "b": 5.857, "c": 9.278}, "sites": [["Ag", "4a", 0, 0.0774, 0], ["Ag", "8b", 0.1374, 0.4087, 0.4387], ["N", "4a", 0, 0.2939, 0.5876], ["N", "4a", 0, 0.3234, 0.713], ["N", "4a", 0, 0.3585, 0.8378], ["N", "8b", 0.1979, 0.1288, 0.1697], ["O", "8b", 0.1122, 0.1676, 0.2238], ["O", "8b", 0.2016, 0.0614, 0.0399], ["O", "8b", 0.2235, 0.3416, 0.7399]], "relaxed_in": "r²SCAN", "starting_structure": "a measured one from the Crystallography Open Database"}, "values": {"band_gap_eV": 3.57, "gap_type": "indirect, but nearly direct", "valence_top_at": "zone-boundary point k = (1, 0, 0)", "conduction_bottom_at": "zone-boundary point k = (0.5, 0.5, 0)", "least_direct_gap_eV": 3.58, "least_direct_gap_at": "zone-boundary point k = (1, 0, 0)", "band_gap_with_spin_orbit_eV": 3.53}, "ground_state": {"method": "r²SCAN", "program": "dft", "energy_above_hull_meV_per_atom": 168, "band_gap_eV": 2.45, "magnetic_order": "none"}, "notes_on_the_results": {"notes": ["The gap with spin–orbit coupling is HSE06's, less the 0.04 eV that the coupling takes from the gap in r²SCAN on this structure."]}, "run_times": {"this_property": ["HSE06 single point with band energies (28 atoms, 45 k-points, bands at 6 k-points): 63 s on 16 vCPUs (AMD EPYC).", "r²SCAN+SOC single point with band energies (28 atoms, 45 k-points, with a search for the band edges over many further k-points): 95 s on 16 vCPUs (AMD EPYC).", "Together these used 42 vCPU-minutes.", "Of these, the runs added for a study of the band edges with spin–orbit coupling (methods run: r²SCAN+SOC) used 25 vCPU-minutes.", "A calculation may also rest on runs that weren't added for it."]}}